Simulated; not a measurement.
{"material": "amorphous Er₀.₈Ti₀.₂O₀.₉₇N₀.₄₂ on Ge", "family": "amorphous insulators on silicon, germanium and other cubic channels", "design": {"channel": "Ge", "host": "Er", "guest": "Ti", "share": 0.2, "nitrogen": 0.3}, "what": "one cell of amorphous Er₀.₈Ti₀.₂O₀.₉₇N₀.₄₂", "formula": "Er34Ti9N18O42", "method": "Quenched from the melt with the learned potential PET-MAD, which also gave the vibrations, and relaxed with its cell in r²SCAN (our DFT code). The gap with vibrations is from one snapshot, so its difference from the gap at rest is noisy. A gap is at Γ. It passes over one filled level for every 20 anions, and up to as many empty ones that are spread over fewer than ten atoms. The optical permittivity is from r²SCAN in VASP.", "check_against_measurements": {"summary": "This method failed its check, against internal photoemission from one group on 12 channels and photoemission from seven groups on silicon. Between channels, a change in the insulator's conduction edge over the channel's valence edge was 0.68 eV off (root mean square), where 0.5 was allowed and predicting no change gives 0.70. A change of insulator was 0.69 eV off for electrons, against 0.64, and 0.87 for holes, against 0.92. Without silica, both were about twice as far off as predicting no change. Against internal photoemission, the conduction edges of insulators other than silica lay 0.5 eV too low on silicon, on average, and 0.5 eV too high on germanium. Barriers for holes were 0.7 eV too high on average, and Al₂O₃'s and HfO₂'s on silicon 0.9 to 2.3 eV too high. Nine of the alloy channels weren't compared, SiGe among them. The channel's gap, which the barrier for electrons subtracts, is unchecked, as are the density, the permittivity and the bonds.", "properties": {}}, "known_limit": "Where our DFT code holds a lanthanide's 4f shell in the core, it uses pslibrary's PAW files with an added f projector. That projector was set by agreement with VASP, so a repeat in VASP isn't wholly independent.", "caveats": ["The learned potential treated Er as Y. DFT has Er with its 4f shell in the core, so the edges leave out any 4f levels.", "By our own rule, a cell is partly crystallised if its cations' strongest Bragg peak is over half a perfect crystal's. Glassy ones have 0.15 to 0.4 of it, and some lie between.", "The hybrid's gaps of these glasses can miss those of real films by about 2 eV either way. Silica's is 9.9 eV against a measured 8.9 (Afanas'ev and Stesmans, 2000)."], "quench_ps": 13.8, "partly_crystallised": false, "density_g_cm3": 7.797, "optical_permittivity_zz": 4.531, "gap_ev": {"r2scan": 2.765, "hse06": 3.584, "dielectric_dependent_pbe0": 4.093, "dielectric_dependent_pbe0_with_vibrations": 3.937}, "cations": {"Er": {"anions_around": 6.059, "median_bond_angstrom": 2.276}, "Ti": {"anions_around": 4.889, "median_bond_angstrom": 1.915}}, "largest_force_left_ev_angstrom": 0.053, "structure_from_learned_potential": {"lattice_angstrom": [[11.65, 0.0, 0.0], [0.0, 11.65, 0.0], [0.0, 0.0, 11.65]], "sites_fractional": [["Er", 0.0392, 0.8485, 0.3165], ["O", 0.3063, 0.359, 0.0506], ["Er", 0.4373, 0.9252, 0.7022], ["Er", 0.5357, 0.0676, 0.4067], ["Er", 0.5578, 0.7951, 0.2102], ["Er", 0.1413, 0.0907, 0.4256], ["O", 0.7062, 0.0718, 0.0394], ["N", 0.7931, 0.8102, 0.5635], ["N", 0.3798, 0.8386, 0.8691], ["N", 0.663, 0.3397, 0.7741], ["O", 0.6101, 0.8032, 0.0063], ["N", 0.5808, 0.0065, 0.5794], ["Er", 0.9305, 0.3288, 0.2674], ["Ti", 0.8513, 0.7457, 0.695], ["Er", 0.0793, 0.9681, 0.9959], ["O", 0.3549, 0.4528, 0.3006], ["N", 0.3443, 0.0216, 0.3897], ["Er", 0.522, 0.6872, 0.871], ["O", 0.9811, 0.1072, 0.8787], ["Er", 0.4255, 0.4534, 0.6097], ["Er", 0.0677, 0.3459, 0.5416], ["Er", 0.3162, 0.0292, 0.1939], ["Ti", 0.877, 0.9456, 0.5061], ["O", 0.2964, 0.8339, 0.6163], ["O", 0.4582, 0.2439, 0.5605], ["O", 0.5792, 0.7909, 0.6956], ["Ti", 0.5562, 0.4137, 0.858], ["O", 0.3972, 0.0965, 0.7766], ["O", 0.2002, 0.2724, 0.8288], ["Ti", 0.8177, 0.6457, 0.269], ["Ti", 0.2322, 0.8051, 0.8288], ["Er", 0.2903, 0.2197, 0.6718], ["O", 0.7561, 0.2936, 0.209], ["Ti", 0.0438, 0.5702, 0.7838], ["Er", 0.6349, 0.6829, 0.5467], ["Er", 0.3708, 0.2916, 0.3926], ["O", 0.929, 0.6228, 0.8859], ["O", 0.8026, 0.8342, 0.8171], ["O", 0.4026, 0.8773, 0.1269], ["Er", 0.9075, 0.5722, 0.5077], ["Er", 0.1735, 0.6954, 0.5742], ["O", 0.0441, 0.2442, 0.382], ["Er", 0.5246, 0.9642, 0.9763], ["O", 0.8702, 0.5222, 0.1755], ["N", 0.6275, 0.0119, 0.8091], ["Er", 0.0225, 0.5323, 0.0577], ["O", 0.1898, 0.1451, 0.042], ["O", 0.5245, 0.7456, 0.4006], ["O", 0.6145, 0.509, 0.2153], ["N", 0.674, 0.5578, 0.9231], ["Er", 0.3531, 0.832, 0.435], ["Er", 0.8047, 0.4664, 0.7975], ["O", 0.8656, 0.4053, 0.4297], ["N", 0.3893, 0.5944, 0.9875], ["N", 0.7615, 0.7628, 0.1835], ["Ti", 0.199, 0.2758, 0.1347], ["Ti", 0.6876, 0.9384, 0.6741], ["Er", 0.2939, 0.728, 0.0838], ["O", 0.7776, 0.6067, 0.6623], ["O", 0.2513, 0.2092, 0.2697], ["N", 0.0619, 0.3485, 0.1211], ["Er", 0.782, 0.9585, 0.1826], ["Er", 0.0378, 0.2867, 0.9173], ["N", 0.8416, 0.0217, 0.6487], ["N", 0.0364, 0.9345, 0.5066], ["O", 0.7451, 0.6034, 0.4025], ["O", 0.5424, 0.2479, 0.3233], ["O", 0.4736, 0.5471, 0.7599], ["O", 0.1393, 0.9456, 0.1859], ["Er", 0.298, 0.4848, 0.8671], ["N", 0.1278, 0.1648, 0.5944], ["Er", 0.0362, 0.0367, 0.6932], ["Er", 0.3526, 0.2103, 0.9301], ["O", 0.1562, 0.79, 0.967], ["Er", 0.8074, 0.0253, 0.8884], ["N", 0.3383, 0.6115, 0.4869], ["Er", 0.4447, 0.4806, 0.1279], ["O", 0.0905, 0.5352, 0.4749], ["N", 0.4237, 0.3356, 0.7994], ["O", 0.9501, 0.6851, 0.344], ["Er", 0.7837, 0.7316, 0.9824], ["O", 0.5611, 0.3461, 0.0228], ["O", 0.8991, 0.9164, 0.0247], ["Er", 0.7287, 0.4356, 0.0686], ["O", 0.4419, 0.113, 0.066], ["O", 0.1129, 0.4819, 0.9042], ["O", 0.3984, 0.6593, 0.2337], ["N", 0.6011, 0.9871, 0.2441], ["Ti", 0.4501, 0.5872, 0.3825], ["O", 0.1885, 0.7595, 0.3855], ["N", 0.9854, 0.4532, 0.6982], ["Er", 0.602, 0.185, 0.1479], ["O", 0.1514, 0.9405, 0.8077], ["O", 0.0, 0.6935, 0.6602], ["Er", 0.567, 0.1814, 0.7083], ["O", 0.1474, 0.6225, 0.1599], ["O", 0.8797, 0.3878, 0.955], ["N", 0.5489, 0.4997, 0.4773], ["Er", 0.2033, 0.5739, 0.3297], ["O", 0.2031, 0.6405, 0.7606], ["O", 0.8805, 0.9691, 0.3408], ["Er", 0.6735, 0.4109, 0.3633], ["O", 0.262, 0.3651, 0.5455]]}, "structure_after_r2scan": {"lattice_angstrom": [[11.557, -0.069, 0.048], [-0.069, 11.378, -0.239], [0.048, -0.239, 11.41]], "sites_fractional": [["Er", 0.0385, 0.8071, 0.2497], ["O", 0.3041, 0.3788, 0.0569], ["Er", 0.4435, 0.9306, 0.6946], ["Er", 0.5153, 0.0738, 0.4233], ["Er", 0.5513, 0.8153, 0.2167], ["Er", 0.1319, 0.0565, 0.439], ["O", 0.7241, 0.0696, 0.059], ["N", 0.7971, 0.79, 0.5725], ["N", 0.3888, 0.8484, 0.8644], ["N", 0.6627, 0.3385, 0.774], ["O", 0.6171, 0.8123, 0.006], ["N", 0.5897, 0.0087, 0.5803], ["Er", 0.9321, 0.3005, 0.2789], ["Ti", 0.8507, 0.7256, 0.7075], ["Er", 0.0923, 0.9722, 0.992], ["O", 0.3492, 0.4642, 0.2851], ["N", 0.3302, 0.0079, 0.3869], ["Er", 0.5285, 0.6985, 0.8681], ["O", 0.9814, 0.1024, 0.8817], ["Er", 0.3731, 0.5112, 0.626], ["Er", 0.0735, 0.3356, 0.5361], ["Er", 0.3136, 0.0415, 0.1925], ["Ti", 0.8954, 0.915, 0.5103], ["O", 0.2967, 0.8291, 0.6231], ["O", 0.4486, 0.2094, 0.5574], ["O", 0.5812, 0.801, 0.6981], ["Ti", 0.5559, 0.4364, 0.8362], ["O", 0.4148, 0.1105, 0.7892], ["O", 0.2135, 0.2728, 0.8512], ["Ti", 0.7801, 0.6383, 0.2601], ["Ti", 0.2448, 0.8094, 0.8115], ["Er", 0.2969, 0.2252, 0.6789], ["O", 0.7544, 0.3015, 0.2078], ["Ti", 0.0487, 0.5596, 0.7763], ["Er", 0.6224, 0.6612, 0.5657], ["Er", 0.3876, 0.3204, 0.4101], ["O", 0.9213, 0.6188, 0.866], ["O", 0.8101, 0.8283, 0.8297], ["O", 0.412, 0.8933, 0.1187], ["Er", 0.8988, 0.571, 0.4915], ["Er", 0.1478, 0.7164, 0.558], ["O", 0.0416, 0.2094, 0.3847], ["Er", 0.5252, 0.9705, 0.9694], ["O", 0.8378, 0.571, 0.1158], ["N", 0.6445, 0.0218, 0.8122], ["Er", 0.0107, 0.5224, 0.0678], ["O", 0.1859, 0.1501, 0.0712], ["O", 0.5187, 0.7449, 0.4117], ["O", 0.6265, 0.516, 0.2124], ["N", 0.6732, 0.5604, 0.9186], ["Er", 0.3409, 0.8206, 0.4227], ["Er", 0.8082, 0.4598, 0.7959], ["O", 0.861, 0.3931, 0.4251], ["N", 0.394, 0.6078, 0.979], ["N", 0.7437, 0.775, 0.2017], ["Ti", 0.2049, 0.2935, 0.1551], ["Ti", 0.6981, 0.9384, 0.6718], ["Er", 0.29, 0.7502, 0.0789], ["O", 0.776, 0.5832, 0.6578], ["O", 0.2802, 0.2286, 0.2747], ["N", 0.0791, 0.3937, 0.1928], ["Er", 0.7939, 0.9612, 0.203], ["Er", 0.0328, 0.2919, 0.8617], ["N", 0.8512, 0.0155, 0.6361], ["N", 0.0493, 0.9007, 0.5468], ["O", 0.7279, 0.5902, 0.4115], ["O", 0.5486, 0.2512, 0.3371], ["O", 0.5254, 0.5715, 0.7193], ["O", 0.1685, 0.9172, 0.1582], ["Er", 0.2814, 0.4812, 0.8894], ["N", 0.1283, 0.1601, 0.6062], ["Er", 0.0381, 0.0285, 0.7024], ["Er", 0.3805, 0.2364, 0.9409], ["O", 0.16, 0.7795, 0.943], ["Er", 0.8142, 0.0127, 0.907], ["N", 0.3139, 0.6225, 0.4751], ["Er", 0.45, 0.5, 0.1209], ["O", 0.082, 0.5283, 0.4684], ["N", 0.4087, 0.374, 0.7841], ["O", 0.9294, 0.662, 0.3242], ["Er", 0.7821, 0.7161, 0.9937], ["O", 0.5413, 0.359, 0.0063], ["O", 0.9197, 0.9109, 0.0519], ["Er", 0.7215, 0.4222, 0.0567], ["O", 0.4509, 0.1226, 0.0702], ["O", 0.1002, 0.4799, 0.9115], ["O", 0.3903, 0.6817, 0.2323], ["N", 0.6106, 0.0014, 0.2625], ["Ti", 0.4355, 0.5898, 0.38], ["O", 0.1665, 0.7601, 0.3705], ["N", 0.9937, 0.4194, 0.7102], ["Er", 0.6072, 0.1706, 0.1694], ["O", 0.1683, 0.9515, 0.8108], ["O", 0.9965, 0.6702, 0.6566], ["Er", 0.5747, 0.1772, 0.704], ["O", 0.1253, 0.6533, 0.1534], ["O", 0.8871, 0.3788, 0.9614], ["N", 0.5096, 0.4823, 0.4746], ["Er", 0.1832, 0.5627, 0.3131], ["O", 0.2138, 0.6121, 0.739], ["O", 0.9283, 0.9524, 0.3399], ["Er", 0.6683, 0.4074, 0.365], ["O", 0.2611, 0.3662, 0.5535]]}, "run_times": ["r²SCAN and HSE06 on the channel's crystal in our DFT code (8 atoms): 44 s on 16 vCPUs (Intel Xeon).", "melt, quench and vibrations of the glass with PET-MAD, 6 runs (103 atoms): 1,986 to 2,089 s each on 4 vCPUs (AMD EPYC).", "r²SCAN relaxation of the glass in our DFT code, 6 runs (103 atoms): 227 to 1,022 s each on 16 vCPUs (AMD EPYC, Intel Xeon).", "levels of the glass in our DFT code, once with HSE06 and twice with dielectric-dependent PBE0, 6 runs (103 atoms): 323 to 1,323 s each on 16 vCPUs (AMD EPYC, Intel Xeon).", "melt and quench of the insulator on the channel with PET-MAD, 10 runs (231 atoms): 591 to 1,296 s each on 16 vCPUs (AMD EPYC, Intel Xeon).", "r²SCAN relaxation of the stack in our DFT code, 10 runs (231 atoms): 467 to 836 s each on 16 vCPUs (AMD EPYC, Intel Xeon)."]}